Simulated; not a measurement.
{"material": "amorphous Ti₀.₇Ba₀.₃O₁.₇ on 4H-SiC", "family": "amorphous insulators on GaN and silicon carbide", "design": {"channel": "4H-SiC", "host": "Ti", "guest": "Ba", "share": 0.3, "nitrogen": 0}, "what": "one periodic stack of amorphous Ti₀.₇Ba₀.₃O₁.₇ and 4H-SiC(0001), with two interfaces", "formula": "Ba10Ti24C120H24O70Si120", "method": "Quenched from the melt with the learned potential PET-MAD, and partly relaxed in r²SCAN with the channel's inner planes held. The barriers use this stack's line-up, HSE06 edges for the channel, and dielectric-dependent PBE0 edges for the vibrating glass. The channel is two mirrored halves, whose backs are capped with hydrogen and face each other across a gap.", "check_against_measurements": {"summary": "Barriers for holes were compared with 18 photoemission values from three groups, mostly of simple oxides on GaN. A change of insulator within one group's values was 0.63 eV off, against 1.03 eV for predicting no change, but among the metal oxides alone it was hardly better than predicting no change. Barriers for electrons failed the same check (1.6 eV off, no better than no change), and oxynitrides, the interface's own dipole and the other properties are unchecked.", "properties": {"barrier for holes": {"bar": "missed, with an error in a change of 0.63 eV, where 0.5 was allowed and predicting no change gives 1.03", "least_change_taken_as_resolved": "0.65 eV"}}, "failed": {"barrier for electrons": "an error in a change of 1.63 eV, against a bar of 0.50 and 1.60 for predicting no change"}}, "known_limit": "Against 12 measured cases on GaN and SiC, ten of this method's conduction edges were within about 0.8 eV, as often high as low. MgO's was about 3 eV too low, and that of an oxide of Al and Ti 1.5 eV too high. So a change in the barrier for electrons between insulators was no better than predicting none.", "caveats": ["By our own rule, a cell is partly crystallised if its cations' strongest Bragg peak is over half a perfect crystal's. Glassy ones have 0.15 to 0.4 of it, and some lie between.", "The hybrid's gaps of these glasses can miss those of real films by about 2 eV either way. Silica's is 9.9 eV against a measured 8.9 (Afanas'ev and Stesmans, 2000), and MgO's barriers on GaN are 2.3 eV for holes and 0.1 for electrons, against a measured 1.2 and 2.8 (Supardan and colleagues, 2019)."], "quench_ps": 14.1, "partly_crystallised": false, "strongest_bragg_peak_of_the_cations": 0.215, "barriers_ev": {"electrons": -0.059, "holes": 2.316}, "r2scan_gap_at_one_k_point_ev": 1.13, "largest_force_left_ev_angstrom": 0.054, "structure_from_learned_potential": {"lattice_angstrom": [[9.228, 5.328, 0.0], [-9.228, 5.328, 0.0], [0.0, 0.0, 45.254]], "sites_fractional": [["Si", 0.9985, 0.5024, 0.6069], ["Si", 0.1628, 0.832, 0.6067], ["Si", 0.9995, 0.0042, 0.6081], ["Si", 0.1672, 0.3337, 0.6054], ["Si", 0.3321, 0.6664, 0.6043], ["Si", 0.3327, 0.1687, 0.607], ["Si", 0.4974, 0.4992, 0.6053], ["Si", 0.6649, 0.837, 0.6064], ["Si", 0.4996, 0.0053, 0.6047], ["Si", 0.667, 0.3383, 0.6038], ["Si", 0.8324, 0.668, 0.6046], ["Si", 0.8317, 0.1706, 0.6049], ["C", 0.1646, 0.6669, 0.5922], ["C", 0.3297, 0.9989, 0.5925], ["C", 0.1661, 0.1684, 0.5919], ["C", 0.333, 0.4998, 0.5911], ["C", 0.4988, 0.8361, 0.592], ["C", 0.4999, 0.3357, 0.5913], ["C", 0.6647, 0.6686, 0.5925], ["C", 0.8312, 0.0024, 0.5925], ["C", 0.6664, 0.1707, 0.5907], ["C", 0.8348, 0.5029, 0.5911], ["C", 0.9986, 0.8352, 0.5925], ["C", 0.0007, 0.3365, 0.5924], ["Si", 0.1659, 0.6667, 0.5502], ["Si", 0.332, 0.9995, 0.5505], ["Si", 0.1664, 0.1668, 0.5505], ["Si", 0.3332, 0.4992, 0.5497], ["Si", 0.5, 0.8341, 0.5501], ["Si", 0.4995, 0.3336, 0.5499], ["Si", 0.6663, 0.6671, 0.5502], ["Si", 0.8332, 0.0004, 0.5505], ["Si", 0.6666, 0.1673, 0.5495], ["Si", 0.834, 0.5006, 0.5497], ["Si", 0.0002, 0.8341, 0.5505], ["Si", 0.0003, 0.3339, 0.5502], ["C", 0.1667, 0.5, 0.5361], ["C", 0.3333, 0.8333, 0.5361], ["C", 0.1667, 1.0, 0.5361], ["C", 0.3333, 0.3333, 0.5361], ["C", 0.5, 0.6667, 0.5361], ["C", 0.5, 0.1667, 0.5361], ["C", 0.6667, 0.5, 0.5361], ["C", 0.8333, 0.8333, 0.5361], ["C", 0.6667, 1.0, 0.5361], ["C", 0.8333, 0.3333, 0.5361], ["C", 0.0, 0.6667, 0.5361], ["C", 0.0, 0.1667, 0.5361], ["Si", 0.1667, 0.5, 0.4943], ["Si", 0.3333, 0.8333, 0.4943], ["Si", 0.1667, 1.0, 0.4943], ["Si", 0.3333, 0.3333, 0.4943], ["Si", 0.5, 0.6667, 0.4943], ["Si", 0.5, 0.1667, 0.4943], ["Si", 0.6667, 0.5, 0.4943], ["Si", 0.8333, 0.8333, 0.4943], ["Si", 0.6667, 1.0, 0.4943], ["Si", 0.8333, 0.3333, 0.4943], ["Si", 0.0, 0.6667, 0.4943], ["Si", 0.0, 0.1667, 0.4943], ["C", 0.1667, 0.6667, 0.4803], ["C", 0.3333, 0.0, 0.4803], ["C", 0.1667, 0.1667, 0.4803], ["C", 0.3333, 0.5, 0.4803], ["C", 0.5, 0.8333, 0.4803], ["C", 0.5, 0.3333, 0.4803], ["C", 0.6667, 0.6667, 0.4803], ["C", 0.8333, 0.0, 0.4803], ["C", 0.6667, 0.1667, 0.4803], ["C", 0.8333, 0.5, 0.4803], ["C", 0.0, 0.8333, 0.4803], ["C", 0.0, 0.3333, 0.4803], ["Si", 0.1667, 0.6667, 0.4386], ["Si", 0.3333, 0.0, 0.4386], ["Si", 0.1667, 0.1667, 0.4386], ["Si", 0.3333, 0.5, 0.4386], ["Si", 0.5, 0.8333, 0.4386], ["Si", 0.5, 0.3333, 0.4386], ["Si", 0.6667, 0.6667, 0.4386], ["Si", 0.8333, 0.0, 0.4386], ["Si", 0.6667, 0.1667, 0.4386], ["Si", 0.8333, 0.5, 0.4386], ["Si", 0.0, 0.8333, 0.4386], ["Si", 0.0, 0.3333, 0.4386], ["C", 1.0, 0.5, 0.4249], ["C", 0.1667, 0.8333, 0.4249], ["C", 0.0, 0.0, 0.4249], ["C", 0.1667, 0.3333, 0.4249], ["C", 0.3333, 0.6667, 0.4249], ["C", 0.3333, 0.1667, 0.4249], ["C", 0.5, 0.5, 0.4249], ["C", 0.6667, 0.8333, 0.4249], ["C", 0.5, 1.0, 0.4249], ["C", 0.6667, 0.3333, 0.4249], ["C", 0.8333, 0.6667, 0.4249], ["C", 0.8333, 0.1667, 0.4249], ["Si", 1.0, 0.5, 0.383], ["Si", 0.1667, 0.8333, 0.383], ["Si", 0.0, 0.0, 0.383], ["Si", 0.1667, 0.3333, 0.383], ["Si", 0.3333, 0.6667, 0.383], ["Si", 0.3333, 0.1667, 0.383], ["Si", 0.5, 0.5, 0.383], ["Si", 0.6667, 0.8333, 0.383], ["Si", 0.5, 1.0, 0.383], ["Si", 0.6667, 0.3333, 0.383], ["Si", 0.8333, 0.6667, 0.383], ["Si", 0.8333, 0.1667, 0.383], ["C", 0.1667, 0.6667, 0.3691], ["C", 0.3333, 0.0, 0.3691], ["C", 0.1667, 0.1667, 0.3691], ["C", 0.3333, 0.5, 0.3691], ["C", 0.5, 0.8333, 0.3691], ["C", 0.5, 0.3333, 0.3691], ["C", 0.6667, 0.6667, 0.3691], ["C", 0.8333, 0.0, 0.3691], ["C", 0.6667, 0.1667, 0.3691], ["C", 0.8333, 0.5, 0.3691], ["C", 0.0, 0.8333, 0.3691], ["C", 0.0, 0.3333, 0.3691], ["H", 0.1667, 0.6667, 0.3454], ["H", 0.3333, 0.0, 0.3454], ["H", 0.1667, 0.1667, 0.3454], ["H", 0.3333, 0.5, 0.3454], ["H", 0.5, 0.8333, 0.3454], ["H", 0.5, 0.3333, 0.3454], ["H", 0.6667, 0.6667, 0.3454], ["H", 0.8333, 0.0, 0.3454], ["H", 0.6667, 0.1667, 0.3454], ["H", 0.8333, 0.5, 0.3454], ["H", 0.0, 0.8333, 0.3454], ["H", 0.0, 0.3333, 0.3454], ["Si", 0.003, 0.5037, 0.9994], ["Si", 0.1668, 0.8332, 0.9996], ["Si", 0.0011, 0.9989, 0.9991], ["Si", 0.1643, 0.3302, 0.9995], ["Si", 0.3371, 0.67, 0.9993], ["Si", 0.3335, 0.1644, 0.0002], ["Si", 0.5045, 0.4981, 0.9981], ["Si", 0.6679, 0.8358, 0.0002], ["Si", 0.4984, 0.0001, 0.0024], ["Si", 0.6627, 0.3291, 0.0004], ["Si", 0.8316, 0.6618, 0.9981], ["Si", 0.8356, 0.1672, 0.9994], ["C", 0.1699, 0.6685, 0.0136], ["C", 0.3312, 0.9985, 0.0148], ["C", 0.1669, 0.1651, 0.0137], ["C", 0.3347, 0.4996, 0.0119], ["C", 0.5013, 0.8339, 0.0146], ["C", 0.4986, 0.3311, 0.0143], ["C", 0.6683, 0.6676, 0.0128], ["C", 0.8356, 0.0007, 0.0135], ["C", 0.6682, 0.1661, 0.014], ["C", 0.8319, 0.4972, 0.0132], ["C", 0.9979, 0.8303, 0.0129], ["C", 0.0006, 0.3351, 0.0135], ["Si", 0.1674, 0.6671, 0.0554], ["Si", 0.3325, 0.9996, 0.056], ["Si", 0.1667, 0.1664, 0.0554], ["Si", 0.3336, 0.4999, 0.0547], ["Si", 0.5, 0.833, 0.0559], ["Si", 0.4996, 0.3331, 0.0556], ["Si", 0.6672, 0.6668, 0.055], ["Si", 0.834, 0.0001, 0.0554], ["Si", 0.6674, 0.167, 0.0557], ["Si", 0.833, 0.4997, 0.0552], ["Si", 0.9992, 0.8326, 0.055], ["Si", 0.0001, 0.3338, 0.0553], ["C", 0.1667, 0.5, 0.0694], ["C", 0.3333, 0.8333, 0.0694], ["C", 0.1667, 1.0, 0.0694], ["C", 0.3333, 0.3333, 0.0694], ["C", 0.5, 0.6667, 0.0694], ["C", 0.5, 0.1667, 0.0694], ["C", 0.6667, 0.5, 0.0694], ["C", 0.8333, 0.8333, 0.0694], ["C", 0.6667, 1.0, 0.0694], ["C", 0.8333, 0.3333, 0.0694], ["C", 0.0, 0.6667, 0.0694], ["C", 0.0, 0.1667, 0.0694], ["Si", 0.1667, 0.5, 0.1113], ["Si", 0.3333, 0.8333, 0.1113], ["Si", 0.1667, 1.0, 0.1113], ["Si", 0.3333, 0.3333, 0.1113], ["Si", 0.5, 0.6667, 0.1113], ["Si", 0.5, 0.1667, 0.1113], ["Si", 0.6667, 0.5, 0.1113], ["Si", 0.8333, 0.8333, 0.1113], ["Si", 0.6667, 1.0, 0.1113], ["Si", 0.8333, 0.3333, 0.1113], ["Si", 0.0, 0.6667, 0.1113], ["Si", 0.0, 0.1667, 0.1113], ["C", 0.1667, 0.6667, 0.1252], ["C", 0.3333, 0.0, 0.1252], ["C", 0.1667, 0.1667, 0.1252], ["C", 0.3333, 0.5, 0.1252], ["C", 0.5, 0.8333, 0.1252], ["C", 0.5, 0.3333, 0.1252], ["C", 0.6667, 0.6667, 0.1252], ["C", 0.8333, 0.0, 0.1252], ["C", 0.6667, 0.1667, 0.1252], ["C", 0.8333, 0.5, 0.1252], ["C", 0.0, 0.8333, 0.1252], ["C", 0.0, 0.3333, 0.1252], ["Si", 0.1667, 0.6667, 0.1669], ["Si", 0.3333, 0.0, 0.1669], ["Si", 0.1667, 0.1667, 0.1669], ["Si", 0.3333, 0.5, 0.1669], ["Si", 0.5, 0.8333, 0.1669], ["Si", 0.5, 0.3333, 0.1669], ["Si", 0.6667, 0.6667, 0.1669], ["Si", 0.8333, 0.0, 0.1669], ["Si", 0.6667, 0.1667, 0.1669], ["Si", 0.8333, 0.5, 0.1669], ["Si", 0.0, 0.8333, 0.1669], ["Si", 0.0, 0.3333, 0.1669], ["C", 1.0, 0.5, 0.1807], ["C", 0.1667, 0.8333, 0.1807], ["C", 0.0, 0.0, 0.1807], ["C", 0.1667, 0.3333, 0.1807], ["C", 0.3333, 0.6667, 0.1807], ["C", 0.3333, 0.1667, 0.1807], ["C", 0.5, 0.5, 0.1807], ["C", 0.6667, 0.8333, 0.1807], ["C", 0.5, 1.0, 0.1807], ["C", 0.6667, 0.3333, 0.1807], ["C", 0.8333, 0.6667, 0.1807], ["C", 0.8333, 0.1667, 0.1807], ["Si", 1.0, 0.5, 0.2226], ["Si", 0.1667, 0.8333, 0.2226], ["Si", 0.0, 0.0, 0.2226], ["Si", 0.1667, 0.3333, 0.2226], ["Si", 0.3333, 0.6667, 0.2226], ["Si", 0.3333, 0.1667, 0.2226], ["Si", 0.5, 0.5, 0.2226], ["Si", 0.6667, 0.8333, 0.2226], ["Si", 0.5, 1.0, 0.2226], ["Si", 0.6667, 0.3333, 0.2226], ["Si", 0.8333, 0.6667, 0.2226], ["Si", 0.8333, 0.1667, 0.2226], ["C", 0.1667, 0.6667, 0.2365], ["C", 0.3333, 0.0, 0.2365], ["C", 0.1667, 0.1667, 0.2365], ["C", 0.3333, 0.5, 0.2365], ["C", 0.5, 0.8333, 0.2365], ["C", 0.5, 0.3333, 0.2365], ["C", 0.6667, 0.6667, 0.2365], ["C", 0.8333, 0.0, 0.2365], ["C", 0.6667, 0.1667, 0.2365], ["C", 0.8333, 0.5, 0.2365], ["C", 0.0, 0.8333, 0.2365], ["C", 0.0, 0.3333, 0.2365], ["H", 0.1667, 0.6667, 0.2601], ["H", 0.3333, 0.0, 0.2601], ["H", 0.1667, 0.1667, 0.2601], ["H", 0.3333, 0.5, 0.2601], ["H", 0.5, 0.8333, 0.2601], ["H", 0.5, 0.3333, 0.2601], ["H", 0.6667, 0.6667, 0.2601], ["H", 0.8333, 0.0, 0.2601], ["H", 0.6667, 0.1667, 0.2601], ["H", 0.8333, 0.5, 0.2601], ["H", 0.0, 0.8333, 0.2601], ["H", 0.0, 0.3333, 0.2601], ["O", 0.8302, 0.0852, 0.9034], ["O", 0.6058, 0.5117, 0.9081], ["Ba", 0.8646, 0.791, 0.8034], ["Ti", 0.242, 0.8271, 0.7372], ["O", 0.8965, 0.1334, 0.7526], ["Ti", 0.6589, 0.8804, 0.8491], ["O", 0.148, 0.3135, 0.9636], ["O", 0.4997, 0.7319, 0.8352], ["O", 0.9995, 0.8303, 0.6916], ["O", 0.4015, 0.1592, 0.7954], ["O", 0.2003, 0.4495, 0.8664], ["O", 0.875, 0.3827, 0.7998], ["O", 0.3477, 0.8914, 0.8172], ["O", 0.6736, 0.3504, 0.6406], ["Ti", 0.2654, 0.5653, 0.719], ["O", 0.0173, 0.5301, 0.9637], ["O", 0.6551, 0.8366, 0.6427], ["O", 0.147, 0.8365, 0.7699], ["O", 0.1489, 0.4922, 0.6853], ["O", 0.1006, 0.2842, 0.8026], ["Ti", 0.8187, 0.1126, 0.7153], ["Ba", 0.5414, 0.5188, 0.8516], ["O", 0.1085, 0.1331, 0.9141], ["Ti", 0.8215, 0.7497, 0.7112], ["Ti", 0.5009, 0.1407, 0.9365], ["O", 0.1651, 0.6443, 0.908], ["O", 0.0315, 0.3514, 0.9145], ["O", 0.644, 0.0212, 0.689], ["Ba", 0.2601, 0.592, 0.8069], ["O", 0.3536, 0.0153, 0.7253], ["Ti", 0.9919, 0.1977, 0.936], ["O", 0.3342, 0.1479, 0.9638], ["O", 0.4923, 0.4969, 0.6428], ["O", 0.7553, 0.7947, 0.8623], ["O", 0.8228, 0.6471, 0.6413], ["Ti", 0.6806, 0.5112, 0.6659], ["Ti", 0.8751, 0.4578, 0.8347], ["O", 0.5221, 0.0353, 0.6406], ["O", 0.1282, 0.6927, 0.7085], ["O", 0.5171, 0.7577, 0.9097], ["Ti", 0.6156, 0.8265, 0.6818], ["O", 0.8626, 0.3273, 0.8665], ["Ba", 0.304, 0.878, 0.8745], ["Ba", 0.8028, 0.8106, 0.9176], ["O", 0.3363, 0.7326, 0.7468], ["O", 0.8262, 0.5591, 0.6926], ["Ti", 0.6526, 0.1743, 0.6647], ["O", 0.1375, 0.4478, 0.7486], ["Ti", 0.9877, 0.3329, 0.6692], ["Ti", 0.0678, 0.4798, 0.8822], ["Ti", 0.046, 0.6682, 0.9348], ["O", 0.7813, 0.9768, 0.8189], ["Ti", 0.703, 0.4699, 0.9331], ["Ti", 0.1682, 0.0208, 0.9346], ["Ba", 0.0418, 0.1475, 0.8531], ["O", 0.6229, 0.0426, 0.8596], ["Ti", 0.0255, 0.6921, 0.6731], ["O", 0.4322, 0.4544, 0.7956], ["Ba", 0.1863, 0.1135, 0.6839], ["O", 0.6622, 0.849, 0.9637], ["O", 0.1611, 0.8369, 0.9633], ["O", 0.6501, 0.6516, 0.6874], ["O", 0.0743, 0.8519, 0.914], ["O", 0.1238, 0.9657, 0.8274], ["O", 0.1438, 0.8068, 0.6434], ["O", 0.1737, 0.3503, 0.6427], ["O", 0.0083, 0.005, 0.9626], ["O", 0.5667, 0.2581, 0.6891], ["Ba", 0.8717, 0.4706, 0.746], ["O", 0.6424, 0.3135, 0.9641], ["O", 0.3438, 0.0862, 0.9124], ["O", 0.7754, 0.9054, 0.7109], ["O", 0.6493, 0.2775, 0.9113], ["O", 0.0584, 0.5901, 0.8477], ["O", 0.9883, 0.1903, 0.6942], ["O", 0.4926, 0.0005, 0.9663], ["O", 0.3577, 0.6915, 0.9628], ["O", 0.8282, 0.1953, 0.6413], ["O", 0.8345, 0.2971, 0.6927], ["O", 0.4303, 0.7094, 0.6914], ["Ti", 0.3346, 0.5131, 0.664], ["Ti", 0.4011, 0.3072, 0.7741], ["O", 0.8802, 0.5557, 0.9134], ["O", 0.8261, 0.6987, 0.747], ["O", 0.5508, 0.3372, 0.7477], ["O", 0.6783, 0.164, 0.7395], ["Ti", 0.5313, 0.1847, 0.7261], ["Ba", 0.3412, 0.4794, 0.9245], ["Ba", 0.6566, 0.1062, 0.7975], ["O", 0.341, 0.4552, 0.7035], ["O", 0.8471, 0.1684, 0.9634], ["O", 0.7642, 0.5361, 0.8295], ["O", 0.522, 0.4936, 0.963], ["Ti", 0.717, 0.1555, 0.8911], ["O", 0.9915, 0.5024, 0.6436], ["O", 0.9999, 0.0104, 0.6428], ["O", 0.2266, 0.223, 0.7536], ["Ti", 0.5132, 0.846, 0.9416], ["Ti", 0.2523, 0.9687, 0.8018], ["Ti", 0.0852, 0.2641, 0.7648], ["O", 0.3432, 0.1764, 0.6416], ["O", 0.5436, 0.0122, 0.9156], ["O", 0.8288, 0.6442, 0.9616], ["O", 0.3341, 0.6519, 0.64]]}, "structure_after_r2scan": {"lattice_angstrom": [[9.228, 5.328, 0.0], [-9.228, 5.328, 0.0], [0.0, 0.0, 45.254]], "sites_fractional": [["Si", 0.9986, 0.5017, 0.6068], ["Si", 0.1634, 0.831, 0.6067], ["Si", 0.0002, 0.0028, 0.608], ["Si", 0.167, 0.3324, 0.6051], ["Si", 0.3324, 0.6654, 0.6047], ["Si", 0.333, 0.1682, 0.6069], ["Si", 0.4978, 0.4983, 0.605], ["Si", 0.6652, 0.8354, 0.6062], ["Si", 0.4996, 0.0035, 0.6047], ["Si", 0.6662, 0.3367, 0.6042], ["Si", 0.8332, 0.6677, 0.604], ["Si", 0.8322, 0.1696, 0.6047], ["C", 0.1654, 0.6662, 0.5923], ["C", 0.3301, 0.9984, 0.5927], ["C", 0.1662, 0.1672, 0.5919], ["C", 0.333, 0.4993, 0.5912], ["C", 0.4989, 0.8348, 0.5921], ["C", 0.4999, 0.3346, 0.5913], ["C", 0.6653, 0.6679, 0.5923], ["C", 0.8318, 0.0015, 0.5927], ["C", 0.6665, 0.1697, 0.591], ["C", 0.8343, 0.5015, 0.5912], ["C", 0.9996, 0.8346, 0.5924], ["C", 0.0006, 0.3357, 0.5924], ["Si", 0.1661, 0.6665, 0.5502], ["Si", 0.332, 0.9992, 0.5505], ["Si", 0.1665, 0.1666, 0.5504], ["Si", 0.3332, 0.4991, 0.5497], ["Si", 0.4998, 0.8337, 0.5501], ["Si", 0.4996, 0.3334, 0.5499], ["Si", 0.6663, 0.6669, 0.55], ["Si", 0.8332, 0.0002, 0.5505], ["Si", 0.6665, 0.1672, 0.5495], ["Si", 0.8339, 0.5001, 0.5497], ["Si", 0.0004, 0.8339, 0.5504], ["Si", 0.0003, 0.3338, 0.5501], ["C", 0.1667, 0.5, 0.5361], ["C", 0.3333, 0.8333, 0.5361], ["C", 0.1667, 1.0, 0.5361], ["C", 0.3333, 0.3333, 0.5361], ["C", 0.5, 0.6667, 0.5361], ["C", 0.5, 0.1667, 0.5361], ["C", 0.6667, 0.5, 0.5361], ["C", 0.8333, 0.8333, 0.5361], ["C", 0.6667, 1.0, 0.5361], ["C", 0.8333, 0.3333, 0.5361], ["C", 0.0, 0.6667, 0.5361], ["C", 0.0, 0.1667, 0.5361], ["Si", 0.1667, 0.5, 0.4943], ["Si", 0.3333, 0.8333, 0.4943], ["Si", 0.1667, 1.0, 0.4943], ["Si", 0.3333, 0.3333, 0.4943], ["Si", 0.5, 0.6667, 0.4943], ["Si", 0.5, 0.1667, 0.4943], ["Si", 0.6667, 0.5, 0.4943], ["Si", 0.8333, 0.8333, 0.4943], ["Si", 0.6667, 1.0, 0.4943], ["Si", 0.8333, 0.3333, 0.4943], ["Si", 0.0, 0.6667, 0.4943], ["Si", 0.0, 0.1667, 0.4943], ["C", 0.1667, 0.6667, 0.4803], ["C", 0.3333, 0.0, 0.4803], ["C", 0.1667, 0.1667, 0.4803], ["C", 0.3333, 0.5, 0.4803], ["C", 0.5, 0.8333, 0.4803], ["C", 0.5, 0.3333, 0.4803], ["C", 0.6667, 0.6667, 0.4803], ["C", 0.8333, 0.0, 0.4803], ["C", 0.6667, 0.1667, 0.4803], ["C", 0.8333, 0.5, 0.4803], ["C", 0.0, 0.8333, 0.4803], ["C", 0.0, 0.3333, 0.4803], ["Si", 0.1667, 0.6667, 0.4386], ["Si", 0.3333, 0.0, 0.4386], ["Si", 0.1667, 0.1667, 0.4386], ["Si", 0.3333, 0.5, 0.4386], ["Si", 0.5, 0.8333, 0.4386], ["Si", 0.5, 0.3333, 0.4386], ["Si", 0.6667, 0.6667, 0.4386], ["Si", 0.8333, 0.0, 0.4386], ["Si", 0.6667, 0.1667, 0.4386], ["Si", 0.8333, 0.5, 0.4386], ["Si", 0.0, 0.8333, 0.4386], ["Si", 0.0, 0.3333, 0.4386], ["C", 1.0, 0.5, 0.4249], ["C", 0.1667, 0.8333, 0.4249], ["C", 0.0, 0.0, 0.4249], ["C", 0.1667, 0.3333, 0.4249], ["C", 0.3333, 0.6667, 0.4249], ["C", 0.3333, 0.1667, 0.4249], ["C", 0.5, 0.5, 0.4249], ["C", 0.6667, 0.8333, 0.4249], ["C", 0.5, 1.0, 0.4249], ["C", 0.6667, 0.3333, 0.4249], ["C", 0.8333, 0.6667, 0.4249], ["C", 0.8333, 0.1667, 0.4249], ["Si", 1.0, 0.5, 0.383], ["Si", 0.1667, 0.8333, 0.383], ["Si", 0.0, 0.0, 0.383], ["Si", 0.1667, 0.3333, 0.383], ["Si", 0.3333, 0.6667, 0.383], ["Si", 0.3333, 0.1667, 0.383], ["Si", 0.5, 0.5, 0.383], ["Si", 0.6667, 0.8333, 0.383], ["Si", 0.5, 1.0, 0.383], ["Si", 0.6667, 0.3333, 0.383], ["Si", 0.8333, 0.6667, 0.383], ["Si", 0.8333, 0.1667, 0.383], ["C", 0.1667, 0.6667, 0.3691], ["C", 0.3333, 0.0, 0.3691], ["C", 0.1667, 0.1667, 0.3691], ["C", 0.3333, 0.5, 0.3691], ["C", 0.5, 0.8333, 0.3691], ["C", 0.5, 0.3333, 0.3691], ["C", 0.6667, 0.6667, 0.3691], ["C", 0.8333, 0.0, 0.3691], ["C", 0.6667, 0.1667, 0.3691], ["C", 0.8333, 0.5, 0.3691], ["C", 0.0, 0.8333, 0.3691], ["C", 0.0, 0.3333, 0.3691], ["H", 0.1667, 0.6667, 0.3454], ["H", 0.3333, 0.0, 0.3454], ["H", 0.1667, 0.1667, 0.3454], ["H", 0.3333, 0.5, 0.3454], ["H", 0.5, 0.8333, 0.3454], ["H", 0.5, 0.3333, 0.3454], ["H", 0.6667, 0.6667, 0.3454], ["H", 0.8333, 0.0, 0.3454], ["H", 0.6667, 0.1667, 0.3454], ["H", 0.8333, 0.5, 0.3454], ["H", 0.0, 0.8333, 0.3454], ["H", 0.0, 0.3333, 0.3454], ["Si", 0.0025, 0.5026, 0.9996], ["Si", 0.1664, 0.8325, 0.9997], ["Si", 0.0006, 0.9983, 0.9993], ["Si", 0.1643, 0.3294, 0.9999], ["Si", 0.3365, 0.6689, 0.9996], ["Si", 0.3336, 0.1635, 0.0003], ["Si", 0.5056, 0.4972, 0.9985], ["Si", 0.6675, 0.8347, 0.0006], ["Si", 0.4981, 0.999, 0.0026], ["Si", 0.6626, 0.328, 0.0007], ["Si", 0.8318, 0.6621, 0.9986], ["Si", 0.8354, 0.1661, 0.9997], ["C", 0.1694, 0.6677, 0.0136], ["C", 0.3313, 0.9978, 0.0148], ["C", 0.167, 0.1646, 0.0137], ["C", 0.3351, 0.4988, 0.0117], ["C", 0.501, 0.8331, 0.0147], ["C", 0.4987, 0.3302, 0.0144], ["C", 0.6681, 0.6671, 0.0131], ["C", 0.8352, 0.9998, 0.0136], ["C", 0.6681, 0.1651, 0.014], ["C", 0.8318, 0.4967, 0.0132], ["C", 0.9982, 0.8303, 0.013], ["C", 0.0004, 0.3344, 0.0135], ["Si", 0.1674, 0.667, 0.0554], ["Si", 0.3323, 0.9994, 0.056], ["Si", 0.1668, 0.1661, 0.0554], ["Si", 0.3337, 0.4997, 0.0547], ["Si", 0.5, 0.8329, 0.056], ["Si", 0.4994, 0.3327, 0.0557], ["Si", 0.6672, 0.6668, 0.0551], ["Si", 0.8338, 0.9998, 0.0554], ["Si", 0.6674, 0.1667, 0.0558], ["Si", 0.8329, 0.4994, 0.0552], ["Si", 0.9992, 0.8326, 0.0551], ["Si", 0.9999, 0.3337, 0.0553], ["C", 0.1667, 0.5, 0.0694], ["C", 0.3333, 0.8333, 0.0694], ["C", 0.1667, 1.0, 0.0694], ["C", 0.3333, 0.3333, 0.0694], ["C", 0.5, 0.6667, 0.0694], ["C", 0.5, 0.1667, 0.0694], ["C", 0.6667, 0.5, 0.0694], ["C", 0.8333, 0.8333, 0.0694], ["C", 0.6667, 1.0, 0.0694], ["C", 0.8333, 0.3333, 0.0694], ["C", 0.0, 0.6667, 0.0694], ["C", 0.0, 0.1667, 0.0694], ["Si", 0.1667, 0.5, 0.1113], ["Si", 0.3333, 0.8333, 0.1113], ["Si", 0.1667, 1.0, 0.1113], ["Si", 0.3333, 0.3333, 0.1113], ["Si", 0.5, 0.6667, 0.1113], ["Si", 0.5, 0.1667, 0.1113], ["Si", 0.6667, 0.5, 0.1113], ["Si", 0.8333, 0.8333, 0.1113], ["Si", 0.6667, 1.0, 0.1113], ["Si", 0.8333, 0.3333, 0.1113], ["Si", 0.0, 0.6667, 0.1113], ["Si", 0.0, 0.1667, 0.1113], ["C", 0.1667, 0.6667, 0.1252], ["C", 0.3333, 0.0, 0.1252], ["C", 0.1667, 0.1667, 0.1252], ["C", 0.3333, 0.5, 0.1252], ["C", 0.5, 0.8333, 0.1252], ["C", 0.5, 0.3333, 0.1252], ["C", 0.6667, 0.6667, 0.1252], ["C", 0.8333, 0.0, 0.1252], ["C", 0.6667, 0.1667, 0.1252], ["C", 0.8333, 0.5, 0.1252], ["C", 0.0, 0.8333, 0.1252], ["C", 0.0, 0.3333, 0.1252], ["Si", 0.1667, 0.6667, 0.1669], ["Si", 0.3333, 0.0, 0.1669], ["Si", 0.1667, 0.1667, 0.1669], ["Si", 0.3333, 0.5, 0.1669], ["Si", 0.5, 0.8333, 0.1669], ["Si", 0.5, 0.3333, 0.1669], ["Si", 0.6667, 0.6667, 0.1669], ["Si", 0.8333, 0.0, 0.1669], ["Si", 0.6667, 0.1667, 0.1669], ["Si", 0.8333, 0.5, 0.1669], ["Si", 0.0, 0.8333, 0.1669], ["Si", 0.0, 0.3333, 0.1669], ["C", 1.0, 0.5, 0.1807], ["C", 0.1667, 0.8333, 0.1807], ["C", 0.0, 0.0, 0.1807], ["C", 0.1667, 0.3333, 0.1807], ["C", 0.3333, 0.6667, 0.1807], ["C", 0.3333, 0.1667, 0.1807], ["C", 0.5, 0.5, 0.1807], ["C", 0.6667, 0.8333, 0.1807], ["C", 0.5, 1.0, 0.1807], ["C", 0.6667, 0.3333, 0.1807], ["C", 0.8333, 0.6667, 0.1807], ["C", 0.8333, 0.1667, 0.1807], ["Si", 1.0, 0.5, 0.2226], ["Si", 0.1667, 0.8333, 0.2226], ["Si", 0.0, 0.0, 0.2226], ["Si", 0.1667, 0.3333, 0.2226], ["Si", 0.3333, 0.6667, 0.2226], ["Si", 0.3333, 0.1667, 0.2226], ["Si", 0.5, 0.5, 0.2226], ["Si", 0.6667, 0.8333, 0.2226], ["Si", 0.5, 1.0, 0.2226], ["Si", 0.6667, 0.3333, 0.2226], ["Si", 0.8333, 0.6667, 0.2226], ["Si", 0.8333, 0.1667, 0.2226], ["C", 0.1667, 0.6667, 0.2365], ["C", 0.3333, 0.0, 0.2365], ["C", 0.1667, 0.1667, 0.2365], ["C", 0.3333, 0.5, 0.2365], ["C", 0.5, 0.8333, 0.2365], ["C", 0.5, 0.3333, 0.2365], ["C", 0.6667, 0.6667, 0.2365], ["C", 0.8333, 0.0, 0.2365], ["C", 0.6667, 0.1667, 0.2365], ["C", 0.8333, 0.5, 0.2365], ["C", 0.0, 0.8333, 0.2365], ["C", 0.0, 0.3333, 0.2365], ["H", 0.1667, 0.6667, 0.2601], ["H", 0.3333, 0.0, 0.2601], ["H", 0.1667, 0.1667, 0.2601], ["H", 0.3333, 0.5, 0.2601], ["H", 0.5, 0.8333, 0.2601], ["H", 0.5, 0.3333, 0.2601], ["H", 0.6667, 0.6667, 0.2601], ["H", 0.8333, 0.0, 0.2601], ["H", 0.6667, 0.1667, 0.2601], ["H", 0.8333, 0.5, 0.2601], ["H", 0.0, 0.8333, 0.2601], ["H", 0.0, 0.3333, 0.2601], ["O", 0.8285, 0.0796, 0.9038], ["O", 0.6001, 0.508, 0.9085], ["Ba", 0.8652, 0.7818, 0.8047], ["Ti", 0.2377, 0.8139, 0.7387], ["O", 0.9068, 0.1272, 0.7519], ["Ti", 0.6563, 0.8707, 0.8495], ["O", 0.1479, 0.3121, 0.9638], ["O", 0.4981, 0.718, 0.8363], ["O", 0.0024, 0.8222, 0.6923], ["O", 0.4025, 0.1477, 0.7965], ["O", 0.2041, 0.4403, 0.867], ["O", 0.8722, 0.3739, 0.7996], ["O", 0.3486, 0.8817, 0.8182], ["O", 0.6723, 0.3486, 0.6413], ["Ti", 0.2674, 0.5618, 0.7189], ["O", 0.0153, 0.5271, 0.9638], ["O", 0.655, 0.8313, 0.6426], ["O", 0.1423, 0.82, 0.7717], ["O", 0.1492, 0.4867, 0.6852], ["O", 0.1009, 0.2744, 0.8029], ["Ti", 0.8234, 0.1047, 0.7153], ["Ba", 0.5413, 0.5082, 0.853], ["O", 0.1086, 0.1284, 0.9142], ["Ti", 0.8232, 0.7432, 0.7113], ["Ti", 0.5002, 0.1386, 0.9369], ["O", 0.1581, 0.6359, 0.9078], ["O", 0.031, 0.3443, 0.9144], ["O", 0.6489, 0.0149, 0.6885], ["Ba", 0.2621, 0.582, 0.8077], ["O", 0.3519, 0.0037, 0.7286], ["Ti", 0.9934, 0.193, 0.9372], ["O", 0.3347, 0.1475, 0.9638], ["O", 0.4945, 0.4972, 0.6426], ["O", 0.7574, 0.7893, 0.8625], ["O", 0.8259, 0.6501, 0.641], ["Ti", 0.6858, 0.5145, 0.6645], ["Ti", 0.8786, 0.4503, 0.835], ["O", 0.5201, 0.0292, 0.6407], ["O", 0.13, 0.6834, 0.7091], ["O", 0.5146, 0.7556, 0.91], ["Ti", 0.6179, 0.8204, 0.6816], ["O", 0.8646, 0.321, 0.8665], ["Ba", 0.3035, 0.8706, 0.8757], ["Ba", 0.8014, 0.8083, 0.9182], ["O", 0.3357, 0.7236, 0.7478], ["O", 0.8268, 0.5526, 0.6919], ["Ti", 0.6523, 0.1649, 0.6648], ["O", 0.1445, 0.4406, 0.7488], ["Ti", 0.9875, 0.3278, 0.6691], ["Ti", 0.0706, 0.4721, 0.8823], ["Ti", 0.0397, 0.6631, 0.9352], ["O", 0.775, 0.9635, 0.8186], ["Ti", 0.6958, 0.4696, 0.9348], ["Ti", 0.1676, 0.0147, 0.9351], ["Ba", 0.0362, 0.1405, 0.8547], ["O", 0.6237, 0.0351, 0.8597], ["Ti", 0.0287, 0.686, 0.6726], ["O", 0.4357, 0.4423, 0.7961], ["Ba", 0.187, 0.105, 0.6834], ["O", 0.6611, 0.8456, 0.9639], ["O", 0.1604, 0.8357, 0.9633], ["O", 0.6522, 0.6478, 0.6876], ["O", 0.0698, 0.8454, 0.9142], ["O", 0.1262, 0.9566, 0.8287], ["O", 0.1458, 0.8058, 0.6436], ["O", 0.1727, 0.3468, 0.6424], ["O", 0.0071, 0.0045, 0.9627], ["O", 0.5583, 0.2307, 0.69], ["Ba", 0.8708, 0.46, 0.7457], ["O", 0.6428, 0.3103, 0.9642], ["O", 0.3409, 0.0778, 0.9126], ["O", 0.7781, 0.8994, 0.711], ["O", 0.6438, 0.272, 0.911], ["O", 0.0633, 0.581, 0.847], ["O", 0.9898, 0.1839, 0.693], ["O", 0.4923, 0.9979, 0.9663], ["O", 0.3566, 0.6894, 0.963], ["O", 0.8295, 0.1936, 0.6412], ["O", 0.8363, 0.2918, 0.6931], ["O", 0.4327, 0.7061, 0.6922], ["Ti", 0.3332, 0.5077, 0.6635], ["Ti", 0.4065, 0.2961, 0.7747], ["O", 0.872, 0.5519, 0.9146], ["O", 0.8266, 0.6888, 0.7469], ["O", 0.5571, 0.3246, 0.7486], ["O", 0.6811, 0.1487, 0.7401], ["Ti", 0.5323, 0.1681, 0.7274], ["Ba", 0.341, 0.479, 0.9256], ["Ba", 0.6553, 0.1, 0.7989], ["O", 0.3423, 0.4512, 0.7028], ["O", 0.8468, 0.1657, 0.9635], ["O", 0.7684, 0.5302, 0.8313], ["O", 0.5271, 0.4921, 0.9633], ["Ti", 0.7135, 0.1479, 0.8918], ["O", 0.9926, 0.5026, 0.6437], ["O", 0.0012, 0.0058, 0.6428], ["O", 0.2323, 0.2134, 0.7542], ["Ti", 0.5123, 0.8436, 0.9423], ["Ti", 0.2515, 0.9568, 0.8029], ["Ti", 0.0922, 0.2576, 0.765], ["O", 0.3436, 0.1775, 0.6416], ["O", 0.5458, 0.0099, 0.9158], ["O", 0.8296, 0.6465, 0.962], ["O", 0.3345, 0.6509, 0.6406]]}, "definitions": "The barrier for holes is the channel's valence edge less the insulator's, and that for electrons is the insulator's conduction edge less the channel's. By our own rule, the glass's valence edge passes over one filled level for every 20 anions, which in oxides usually puts it 0.2 to 0.7 eV under the highest, and with nitrogen can put it further. Its conduction edge passes over up to as many empty levels that are spread over fewer than ten atoms.", "run_times": ["r²SCAN and HSE06 on the channel's crystal (8 atoms): 8 s on 16 vCPUs (Intel Xeon).", "melt, quench and vibrations of the glass with PET-MAD, 6 runs (100 atoms): 985 to 2,118 s each on 4 vCPUs (AMD EPYC, Intel Xeon).", "r²SCAN relaxation of the glass in the DFT code, 6 runs (100 atoms): 268 to 1,033 s each on 16 vCPUs (Intel Xeon).", "levels of the glass in the DFT code, once with HSE06 and twice with dielectric-dependent PBE0, 6 runs (100 atoms): 433 to 923 s each on 16 vCPUs (Intel Xeon).", "melt and quench of the insulator on the channel with PET-MAD, 10 runs (272 atoms): 665 to 1,252 s each on 16 vCPUs (AMD EPYC, Intel Xeon).", "r²SCAN relaxation of the stack in the DFT code, 10 runs (368 atoms): 292 to 510 s each on 16 vCPUs (Intel Xeon)."]}